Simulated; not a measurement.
{"formula": "NiPaF6", "space_group": "Fm-3m", "property": "refractive index and optical absorption", "method": {"name": "r²SCAN+U by independent particles, moved to HSE06's gap, without excitons, local fields, phonons or spin–orbit coupling", "program": "dft", "known_error": "We have no test on magnets, and in our tests on 54 other crystals with direct gaps over 1.2 eV, it missed the refractive index measured below the gap by 3% on average."}, "notes": ["Spin–orbit coupling, which is left out, splits a partly filled f shell, and may change the gap and this spectrum markedly.", "The onsets share the error of HSE06's gap. We have no test on such magnets, and in our tests on four magnetic dioxides of actinides HSE06 missed the measured gap by 0.3 eV on average.", "The remaining notes are on the crystal's structure and ground state.", "Few compounds of Pa have been made, so a missing competing phase is likelier than usual.", "A partly filled 5f shell has several states in r²SCAN, and a calculation can end in one that is up to 0.1 eV per atom above the lowest, with another gap and another ranking of the magnetic orders.", "r²SCAN puts the filled 5f levels of protactinium too high and the empty ones too low, so the real gap may be much wider than r²SCAN's, as it was by 1.5 to 2 eV in our tests of three dioxides.", "With spin–orbit coupling a gap in r²SCAN+U is usually too narrow, so it needn't be nearer the real one than the gap without.", "r²SCAN+U can choose the wrong magnetic order, or give one to a crystal that really has none."], "caution": "Some of these results are doubtful; see the notes after them.", "structure": {"cell": {"a": 8.392}, "sites": [["Ni", "4a", 0, 0, 0], ["Pa", "4b", 0.5, 0.5, 0.5], ["F", "24e", 0.2381, 0, 0]], "relaxed_in": "r²SCAN+U (U = 2.4 eV on Ni)", "starting_structure": "a calculated one from the Alexandria database"}, "values": {"refractive_index_at_long_wavelengths": 1.44, "electronic_permittivity": 2.06, "refractive_index_at_589_nm": 1.45, "abbe_number": 70, "onset_of_direct_absorption_at_1_per_μm_eV": 5.94, "onset_above_band_gap_eV": 2.65, "onset_of_direct_absorption_at_10_per_μm_eV": 6.04, "direct_absorption_at_589_nm_per_μm": 0, "efficiency_of_an_ideal_solar_cell_0.5_μm_thick_by_direct_absorption_percent": 0.0}, "ground_state": {"method": "r²SCAN+U", "program": "dft", "energy_above_hull_meV_per_atom": 85, "magnetic_order": "ferromagnetic"}, "notes_on_the_results": {"notes": ["Every transition is moved up by 2.06 eV, which makes the least direct gap 3.80 eV, as in HSE06. The band gap in HSE06 is 3.28 eV, and without a phonon or the flip of a spin nothing is absorbed between the two.", "The transition across r²SCAN+U's least direct gap, at L, is forbidden or nearly so: its Kane energy 2|p|²/m is under 0.01 eV. No transition at that point up to 3.0 eV higher has a mean Kane energy of 1 eV.", "Direct absorption that is under 1 per μm, but can still matter in a thick piece, begins at the least direct gap of 3.80 eV.", "Up to 11 eV, the mean ε₂, smoothed by 0.1 eV, has 5 peaks, of which the lowest in energy and the most prominent are 0.65 at 6.3 eV, 0.94 at 8.7 eV, 1.2 at 9.7 eV and 1.3 at 10.1 eV.", "The shift exceeds the gap that it corrects, so the strength of the absorption near the edge is uncertain. Where that absorption is strong, the index is uncertain too, even at long wavelengths. In a magnet one shift for all transitions is crude, and those within an ion's own shell, which colour many such crystals, are missing. With Pa, spin–orbit coupling could lower the edge by anything from almost nothing to about 1.2 eV, and no value from this spectrum is corrected for that. If p, d or f levels of Pa form a band edge, spin–orbit coupling mixes them, which can brighten a weak or forbidden transition, though not one that parity forbids. r²SCAN+U misplaces the f levels of Pa, so the transitions from or to them are unreliable.", "The remaining notes are on the crystal's structure and ground state.", "The lowest calculated mixture of competing phases rests on the fitted energy of Ni, with which that metal's compounds are usually off by 0.1 eV for each of its atoms, and seldom by over 0.3. Alloys and other metal-rich compounds of Ni are left out in r²SCAN+U, and one of them might lower the mixture.", "The ground state's moments on protactinium are the spins alone, without the orbital moments that spin–orbit coupling brings. The real moments on protactinium, and their order, may be quite different, or they may vanish."]}, "run_times": {"this_property": ["HSE06 single point with band energies, 2 runs (8 atoms, 4×4×4 k-mesh, bands at 2 k-points, spin-polarised): 42 to 55 s each on 16 vCPUs (Intel Xeon).", "PBEsol+U single point, 2 runs (8 atoms, 16 k-points, spin-polarised): 5 to 10 s each on 4 vCPUs (Intel Xeon).", "PBEsol+U search for the lowest filling of the orbitals (8 atoms, 16 k-points, spin-polarised, light settings): 10 s on 4 vCPUs (Intel Xeon).", "r²SCAN+U single point with independent-particle optics, 2 runs (8 atoms, 8×8×8 k-mesh, spin-polarised): 43 s (1 k-point for the optics, 31 empty bands) and 5.0 min (47 empty bands, k·p interpolation between the k-points) on 4 vCPUs (Intel Xeon).", "Together these used 50 vCPU-minutes."]}}